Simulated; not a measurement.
{"formula": "InGaSiF6", "space_group": "P3m1", "property": "lattice thermal conductivity", "of": {"temperature_K": 600}, "method": {"name": "the phonons' Boltzmann equation by relaxation times, with three-phonon and isotope scattering, and wave-like tunnelling between branches, on forces from r²SCAN", "program": "The DFT code and phono3py 4.13, with our own scripts for the force constants", "known_error": "In our tests near 300 K, some in PBEsol, crystals that were too anharmonic for this method or had imaginary modes came out at 0.3 to 4 times the measured value."}, "notes": ["In and Ga are ordered here on sites with like surroundings, over which a real sample may mix them at random. The conductivity is the ordered model's. Scattering by disorder is left out, so the disordered alloy's may be several times lower, above all where it mixes unlike masses.", "An element's sites are numbered in the order in which the structure lists them.", "The remaining notes are on the crystal's structure and ground state.", "The gap of a halide in r²SCAN is typically 25 to 35% too narrow, by our tests."], "caution": "Some of these results are doubtful; see the notes after them.", "structure": {"cell": {"a": 5.654, "c": 5.002}, "sites": [["In", "1a", 0, 0, 0], ["Ga", "1b", "1/3", "2/3", 0.4534], ["Si", "1c", "2/3", "1/3", 0.5932], ["F", "3d", 0.5236, 0.4764, 0.7876], ["F", "3d", 0.8091, 0.1909, 0.401]], "relaxed_in": "r²SCAN", "starting_structure": "a calculated one from the Alexandria database"}, "values": {"conductivity_W_per_m_K": null}, "ground_state": {"method": "r²SCAN", "program": "dft", "energy_above_hull_meV_per_atom": 71, "magnetic_order": "none"}, "notes_on_the_results": {"notes": ["The conductivity isn't settled, since the fitted force constants give imaginary phonons, among them one of 23i cm⁻¹ at H (in the Brillouin zone of P3m1), with 58% of its kinetic energy on Ga, 25% on In and 17% on F (13% on F1), so the crystal may be unstable at 0 K in this method, though the error from the fit or the k-points can be as large in a soft mode.", "With the imaginary modes simply left out, phono3py gives 1.1 W/(m K) at 600 K, as a mean over directions. That is by relaxation times and tunnelling, and without four-phonon scattering. It may be far off, and counts as no value. In our test in DFT, five real crystals with modes of up to 110i cm⁻¹ came out at 0.3 to 1.9 times their measured conductivities.", "In its harmonic spectrum, by frozen waves, a mode at Γ or on the zone's boundary is too soft, beside the calculation's noise, to be sure of its frequency or that it's real."]}, "run_times": {"this_property": ["Drawing of randomly displaced supercells: 2 s on 4 vCPUs (AMD EPYC).", "r²SCAN single point, 122 runs: from 6 s (27 atoms, 12 k-points) to 21 s (36 atoms, 12 k-points) on 4 vCPUs (AMD EPYC), summing to 25 min.", "r²SCAN single point, 40 runs (45 atoms): from 5 s (9 k-points) to 12 s (12 k-points) on 16 vCPUs (AMD EPYC), summing to 6.2 min.", "r²SCAN DFPT permittivity and Born charges with their ground state (9 atoms, 80 k-points, further k-points of its own for the field's response): 17 s on 4 vCPUs (AMD EPYC).", "phono3py, harmonic phonons, after a fit of force constants to given forces (9 atoms, 1,331 q-points): 37 s on 16 vCPUs (AMD EPYC).", "phono3py, phonon Boltzmann transport by relaxation times with three-phonon scattering, after a fit of force constants to given forces (9 atoms, 1,331 q-points): 2.3 min on 16 vCPUs (AMD EPYC).", "Together these used 4.1 vCPU-hours."]}}